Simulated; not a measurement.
{"formula": "Co3S4", "space_group": "Fd-3m", "property": "relaxed structure and ground state", "method": {"name": "r²SCANh", "program": "dft", "in_general": "The crystal is relaxed with density functional theory in a plane-wave PAW code, using r²SCANh, a hybrid of r²SCAN with a tenth of exact exchange, with spin. DFT starts from a learned potential's guess (PET-MAD or PET-OMat) where that lies near the starting structure, and from the starting structure too where the guess goes far. A few collinear magnetic orders are tried wherever a moment survives, and the relaxation keeps the starting symmetry unless such an order lowers it. All this is at 0 K, for perfectly ordered crystals, without zero-point energy, spin–orbit coupling, a Hubbard U or long-range dispersion forces. Here r²SCAN relaxes each crystal first and searches its magnetic orders. r²SCANh then relaxes it again on a coarser k-mesh, and its energy is corrected to the usual mesh by the change that r²SCAN shows between the two. That leaves an error of about 2 meV per atom in an insulator, and up to 20 in a metal. Where both functionals give a crystal no moments and a gap of over 0.15 eV, and r²SCAN shows that the coarser mesh displaces its structure, that is corrected in the same way.", "caveats": ["The hcp Co that was compared keeps the crystal's symmetry. In our tests in HSE06, a state of its d orbitals with lower symmetry lay up to 0.11 eV per atom below that, though still above fcc Co."]}, "notes": ["The hcp Co that was compared keeps the crystal's symmetry. In our tests in HSE06, a state of its d orbitals with lower symmetry lay up to 0.11 eV per atom below that, though still above fcc Co."], "caution": "Some of these results are doubtful; see the notes after them.", "structure": {"origin_choice": 2, "cell": {"a": 9.516}, "sites": [["Co", "8a", 0.125, 0.125, 0.125], ["Co", "16d", 0.5, 0.5, 0.5], ["S", "32e", 0.2632, 0.2632, 0.2632]], "relaxed_in": "r²SCANh", "starting_structure": "a measured one from the Crystallography Open Database", "before_relaxation": {"space_group": "Fd-3m", "origin_choice": 2, "cell": {"a": 9.401}, "sites": [["Co", "8a", 0.125, 0.125, 0.125], ["Co", "16d", 0.5, 0.5, 0.5], ["S", "32e", 0.26, 0.26, 0.26]]}}, "values": {"volume_Å3_per_atom": 15.39, "density_g_per_cm3": 4.7, "formation_energy_eV_per_atom": -0.598, "band_gap_eV": 1.47, "least_direct_gap_eV": 1.8, "magnetic_order": "antiferromagnetic", "net_spin_moment_μB_per_formula_unit": 0.0, "largest_atomic_spin_moment_μB": 2.33}, "measured": ["Measured at an unlisted temperature: a = 9.401 Å (Lundqvist and Westgren, Zeitschrift für anorganische und allgemeine Chemie, 1938; COD 1011005). Cells that old were often given in kX units, and so may be 0.2% too short. The relaxed volume is 3.7% larger. In the measured cell, the relaxed fractional coordinates put every atom within 0.06 Å of its measured place."], "notes_on_the_results": {"notes": ["Relaxed Co₃S₄: space group Fd-3m, 14 atoms in the primitive cell, 15.39 Å³ per atom, 4.70 g/cm³", "Neighbours: Co1 has 4 S at 2.28 Å [CoS₄ tetrahedron]. Co2 has 6 S at 2.26 Å [CoS₆ octahedron, angles 83 to 97°]. S has 4 Co (3 at 2.26 and 1 at 2.28 Å). The shortest Co–Co distance is 3.36 Å.", "Formation energy: −0.598 eV per atom, from ferromagnetic fcc Co (space group Fm-3m; r²SCANh puts this form 136 meV per atom lower than hcp Co) and orthorhombic S₈ (space group Fddd).", "Magnetism: antiferromagnetic, with no net moment. Spins are opposed in all of the Co1–Co1 pairs at 4.12 Å. The spins form alternating (100) layers, 2.4 Å apart. The moments within atomic spheres, whose radii are about 0.4 of each atom's shortest bond and so grow with it, are Co1 ±2.33 μB. r²SCAN searched the magnetic orders from 16 collinear starts, and its best with opposed spins was then relaxed in r²SCANh, as were parallel spins. In r²SCANh it lies 47 meV per magnetic atom below them. In r²SCAN itself, the best order with opposed spins lies 128 meV per magnetic atom below parallel spins. The parallel state has little or no gap there.", "r²SCAN had relaxed the crystal to 15.05 Å³ per atom.", "In our tests HSE06 gave gaps of over 1 eV to several magnetic chalcogenides of V to Ni that may really be metals. So this one's gap may be false too, and its energy and structure are less sure than usual.", "Band gap (r²SCANh): 1.47 eV, indirect, from L to a point near k = (1, 0.08, 0). The least direct gap is 1.80 eV, at a point near k = (1, 0.08, 0). On this structure r²SCAN's gap is 0.59 eV, and its least direct gap is 0.73 eV. Here k is in the reciprocal axes of the conventional cell."], "on_the_method": {"caveats": ["In our tests HSE06 gave gaps of over 1 eV to several magnetic chalcogenides of V to Ni that may really be metals. So this one's gap may be false too, and its energy and structure are less sure than usual."]}}, "run_times": {"this_calculation": ["r²SCAN single point, 21 runs (14 atoms): from 6 s (4×4×4 k-mesh, spin-polarised) to 31 s (6×6×6 k-mesh, spin-polarised, light settings) on 4 vCPUs, summing to 5.2 min.", "r²SCAN single point, 5 runs (spin-polarised, light settings): from 10 s (14 atoms, 6×6×6 k-mesh) to 34 s (28 atoms, 108 k-points) on 16 vCPUs, summing to 1.7 min.", "r²SCAN relaxation, 3 runs (14 atoms): from 7 s (6×6×6 k-mesh, 5 steps) to 12 s (6×6×6 k-mesh, spin-polarised, 7 steps) on 16 vCPUs (AMD EPYC), summing to 28 s.", "r²SCANh single point, 4 runs (14 atoms, spin-polarised): from 28 s to 37 s (both of those: 4×4×4 k-mesh) on 16 vCPUs (AMD EPYC), summing to 2.3 min.", "PBEsol+U single point, 14 runs (14 atoms, 16 k-points, spin-polarised): 4 to 12 s each on 4 vCPUs, summing to 1.7 min.", "PBEsol+U search for the lowest filling of the orbitals, 3 runs (14 atoms, 16 k-points, spin-polarised, light settings): 14 to 25 s each on 4 vCPUs, summing to 58 s.", "r²SCANh single point, 3 runs (14 atoms, 4×4×4 k-mesh, spin-polarised): 55 to 95 s each on 16 vCPUs (AMD EPYC), summing to 3.7 min.", "r²SCANh relaxation, 3 runs (14 atoms, 4×4×4 k-mesh, spin-polarised): from 58 s (4 steps) to 89 s (5 steps) on 16 vCPUs (AMD EPYC), summing to 3.8 min.", "r²SCAN single point with band energies (14 atoms, 6×6×6 k-mesh, bands at 29 k-points, spin-polarised): 16 s on 16 vCPUs (AMD EPYC).", "r²SCAN single point with band energies (14 atoms, 6×6×6 k-mesh, bands at 9 k-points, spin-polarised): 18 s on 4 vCPUs (Intel Xeon).", "r²SCANh single point with band energies (14 atoms, 3×3×3 k-mesh, bands at 3 k-points, spin-polarised): 69 s on 16 vCPUs (AMD EPYC).", "Together these used 4.1 vCPU-hours."]}}